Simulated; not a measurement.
{"formula": "HoNiSb", "space_group": "F-43m", "property": "Pockels effect", "method": {"name": "r²SCAN perturbation theory for χ⁽²⁾, the Raman tensors, the Born charges and the vibrations at Γ, in a clamped cell at 0 K and at low optical frequency", "program": "Our DFT code, with our own scripts for combining those by Veithen, Gonze and Ghosez's formula", "known_error": "In our tests on three crystals whose gaps in r²SCAN are under 1.5 eV, CdSe's r was 0.9 times the measured one, GaAs's 1.4 times, and CuCl's had the wrong sign."}, "notes": ["r is in Voigt's notation, with x, y and z along a, b and c. Symmetry gives the entries that aren't listed, and all change sign in the inverted crystal.", "Each largest value is over all polarisations of the light and directions of the field. The field's sense, which isn't given, is the one that makes r positive, and its parts' signs follow that.", "A field E changes the refractive index n by −n³rE/2.", "A direction in square brackets is a lattice vector's.", "The tests that give the known error had no compound of Ho.", "The values leave out spin–orbit coupling.", "The remaining notes are on the crystal's structure and ground state.", "Ho is calculated as trivalent, with its 4f electrons held in the core, so their moment and levels are left out. Its PAW file is pslibrary's, regenerated with an added f projector that was set by agreement with VASP.", "The ground state's values with spin–orbit coupling are our DFT code's without it, plus the changes that VASP finds in r²SCAN, since our DFT code can't add it with our PAW files that hold 4f electrons in the core."], "caution": "The crystal's structure or ground state is in some doubt; see the notes after the results.", "values": {"largest_r_pm_per_V": 2.52, "largest_n3r_pm_per_V": 172, "largest_n3r_over_the_permittivity_along_the_field_pm_per_V": 8.75, "of_the_largest_r": {"light_polarised": "along [111]", "field": "along [111]", "electrons_part_pm_per_V": 3.36, "ions_part_pm_per_V": -0.84, "clamped_permittivity_along_the_field": 19.7, "vibrations_that_give_most": [{"frequency_cm-1": 177, "part_pm_per_V": -0.94, "kinetic_energy": "83% on Ni and 12% on Ho"}]}, "r_pm_per_V": {"r41": 2.18}, "electrons_parts_pm_per_V": {"r41": 2.91}, "ions_parts_pm_per_V": {"r41": -0.72}, "refractive_index": 4.085}, "structure": {"cell": {"a": 6.288}, "sites": [["Ho", "4a", 0, 0, 0], ["Ni", "4c", 0.25, 0.25, 0.25], ["Sb", "4b", 0.5, 0.5, 0.5]], "relaxed_in": "r²SCAN", "starting_structure": "a measured one from the Crystallography Open Database"}, "ground_state": {"method": "r²SCAN", "program": "our DFT code", "energy_above_hull_meV_per_atom": 0, "magnetic_order_without_4f_moments": "none"}, "notes_on_the_results": {"notes": ["The electrons' response keeps r²SCAN's own gap, which is about 0.4 eV on its k-mesh, though a mesh can miss the band edges. The cell is clamped, as above its acoustic resonances, so the part that a piezoelectric strain adds is left out.", "The product n³r is largest for about the same light and field as r.", "The ratio of n³r to the clamped permittivity along the field is largest for about the same light and field as r.", "The remaining notes are on the crystal's structure and ground state.", "Without spin–orbit coupling, a narrow gap in r²SCAN of a compound of Sb, Te, Hg or Tl can be too wide as well as too narrow."]}, "run_times": {"this_property": ["Our DFT code, r²SCAN DFPT Raman tensors and χ⁽²⁾ with their ground state (3 atoms, 5×5×5 k-mesh, 8×8×8 non-uniform k-mesh for the field's response in a reduced basis): 2.2 min on 16 vCPUs (AMD EPYC).", "Our DFT code, r²SCAN DFPT Γ-point phonons, permittivity and Born charges with their ground state (3 atoms, 7×7×7 k-mesh, 10×10×10 non-uniform k-mesh for the field's response in a reduced basis): 2.0 min on 4 vCPUs (AMD EPYC).", "Together these used 44 vCPU-minutes."]}}